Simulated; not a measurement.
{"formula": "Ag7Te3Se", "space_group": "Cm", "property": "Bader charges", "method": {"name": "r²SCAN+rVV10, with Bader's analysis of the density", "program": "our DFT code", "known_error": "In our tests on over 100 crystals, our DFT code's and VASP's mean charges of an element differed by 0.01 e in the median, and by about 0.3 e at most, in perchlorates, where our DFT code's match a calculation with all the electrons."}, "notes": ["Sites are numbered by element in the order of the structure's list, and are given only where an element's atoms differ by 0.05 e or more.", "A Bader charge is not an oxidation state: in a salt it's usually smaller, and in an alloy it also counts how the atoms share the space.", "Our own script averages the atoms' charges, and gives any maximum of the density on a bond between two like atoms of a non-metal or metalloid to those atoms.", "Electrons between the atoms, as in an electride, count as an atom's unless the density has a maximum there.", "The values leave out spin–orbit coupling."], "values": {"mean_charges_e": {"Ag": 0.2, "Te": -0.27, "Se": -0.6}, "charges_of_unlike_sites_e": {"Te1": -0.24, "Te2": -0.29}, "mean_basin_volumes_Å3": {"Ag": 20.8, "Te": 31.2, "Se": 25.4}}, "structure": {"cell": {"a": 9.333, "b": 9.114, "c": 7.679, "beta": 125.8}, "sites": [["Ag", "2a", 0, 0, 0], ["Ag", "2a", 0.2284, 0, 0.4685], ["Ag", "2a", 0.4606, 0, 0.9335], ["Ag", "4b", 0.0456, 0.2673, 0.4411], ["Ag", "4b", 0.2949, 0.2541, 0.9721], ["Te", "2a", 0.848, 0, 0.2341], ["Te", "4b", 0.4117, 0.264, 0.7034], ["Se", "2a", 0.3594, 0, 0.2097]], "relaxed_in": "r²SCAN+rVV10", "starting_structure": "a calculated one from the Alexandria database"}, "ground_state": {"method": "r²SCAN+rVV10", "program": "our DFT code", "energy_above_hull_meV_per_atom": 45, "magnetic_order": "none"}, "run_times": {"this_property": ["Our DFT code, r²SCAN+rVV10 single point with Bader charges (11 atoms, 392 k-points): 33 s on 16 vCPUs (AMD EPYC)."]}}